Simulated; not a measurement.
{"formula": "Rb3TiBr6", "space_group": "P2_1/c", "property": "relaxed structure and formation energy", "method": {"name": "r²SCAN+U+rVV10 (U = 1.4 eV on Ti)", "program": "dft", "known_error": "On oxides and halides with a U in our tests, it missed measured formation enthalpies by 0.03 eV per atom and volumes by 2% on average. Its competing phases and elements may have used any of our builds. Put on one zero, their energies agreed within 0.13 meV per atom in nine of ten, but about one magnetic run in fifty ended in another state."}, "notes": ["A learned potential took the relaxation's first steps, and DFT finished it. No distortion of lower symmetry was looked for, except any that an order of spins or orbitals brings, so the crystal may be unstable against one.", "The hull is built from a list of measured and predicted phases of these elements, in the same method. Most of those were relaxed by a learned potential and then loosely by DFT, which in a few left the potential's cell as it was.", "The energies of the metals with a U, and of O₂, F₂ and Cl₂, each have a shift that is fitted to measured formation enthalpies.", "A label such as Rb1 counts that element's sites, in the structure's order.", "The formation energy is relative to bcc Rb, Ti's fitted energy and solid Br₂.", "Our list of phases has no other structure of this formula, so none was compared.", "In our tests on five chlorides and bromides, the gap in r²SCAN with a U was up to 1.5 eV too narrow.", "r²SCAN+U+rVV10 can choose the wrong magnetic order, or give one to a crystal that really has none.", "A U can give moments to a compound with one d electron that really has none, as it does the metal SrVO₃, and VO₂, whose ions really pair."], "caution": "Some of these results are doubtful; see the notes after them.", "structure": {"cell": {"a": 7.567, "b": 8.364, "c": 13.5, "beta": 123.89}, "sites": [["Rb", "2a", 0, 0, 0], ["Rb", "4e", 0.2937, 0.0875, 0.7573], ["Ti", "2d", 0.5, 0, 0.5], ["Br", "4e", 0.175, 0.0297, 0.2821], ["Br", "4e", 0.2593, 0.6575, 0.0476], ["Br", "4e", 0.4037, 0.227, 0.0564]], "relaxed_in": "r²SCAN+U+rVV10 (U = 1.4 eV on Ti)", "before_relaxation": {"source": "a calculated one from the Alexandria database", "space_group": "P2_1/c", "cell": {"a": 7.973, "b": 8.37, "c": 13.875, "beta": 124.33}, "sites": [["Rb", "2a", 0, 0, 0], ["Rb", "4e", 0.2794, 0.0743, 0.7538], ["Ti", "2d", 0.5, 0, 0.5], ["Br", "4e", 0.1819, 0.0298, 0.2862], ["Br", "4e", 0.2847, 0.6681, 0.0516], ["Br", "4e", 0.398, 0.2364, 0.0573]]}}, "values": {"formation_energy_eV_per_atom": -1.781, "energy_above_hull_meV_per_atom": 18, "band_gap_eV": 1.8, "gap_is_direct": false, "least_direct_gap_eV": 1.84, "density_g_per_cm3": 3.67, "volume_Å3_per_atom": 35.46, "magnetic_order": "ferromagnetic", "kind_of_order_is_decided_in_this_method": false, "net_moment_μB_per_formula_unit": 1.0, "dimensions_of_bonding": 3, "is_polar": false, "nearest_neighbours_Å": {"Ti–Br": 2.59, "Rb–Br": 3.27}, "neighbours": {"Rb1": "6 Br (2 at 3.27, 2 at 3.30 and 2 at 3.33 Å) [RbBr₆ octahedron, angles 85 to 95°]", "Rb2": "8 Br at 3.38 to 3.95 Å [1 more Br at 4.45 Å]", "Ti": "6 Br (2 at 2.59, 2 at 2.60 and 2 at 2.63 Å) [TiBr₆ octahedron]", "Br1": "1 Ti at 2.59 Å and 3 Rb (1 at 3.27, 1 at 3.39 and 1 at 3.42 Å)", "Br2": "1 Ti at 2.60 Å and 4 Rb at 3.33 to 3.95 Å", "Br3": "1 Ti at 2.63 Å and 4 Rb at 3.30 to 3.82 Å"}, "lowest_mixture_of_other_formulas": [{"formula": "Rb3Ti2Br9", "space_group": "Cmc2_1", "share_of_atoms": 0.7, "formation_energy_eV_per_atom": -1.718, "structure_is_by_analogy": true}, {"formula": "RbBr", "space_group": "Pm-3m", "share_of_atoms": 0.3, "formation_energy_eV_per_atom": -1.985, "structure_is_from": "the Materials Project"}], "energy_above_that_mixture_meV_per_atom": 18}, "measured": ["Measured on Rb3TiBr6 (phase not stated): formation enthalpy -455.1 kcal/mol, or -1.974 eV/atom.", "Measured on Rb3TiBr6 (phase not stated): formation enthalpy -455.1 kcal/mol."], "notes_on_the_results": {"notes": ["The RbBr in the mixture lies 3 meV per atom below its usual form, which is in space group Fm-3m (COD 9009737).", "The magnetic order is undecided, since the lowest states are too close to rank with confidence. The spins lie 7.6 Å or more apart and hardly couple, so they would be paramagnetic at all but the lowest temperatures.", "Occupations of the d shells' natural orbitals, out of 1 for each spin, with U = 1.4 eV on Ti: Ti, majority 0.99, 0.29, 0.25, 0.10 × 2 and minority 0.24, 0.22, 0.08 × 2, 0.06.", "The electrons with a U may settle in several states, and this is the lowest that a search found in this cell.", "The band gap is indirect, from the zone-boundary point k = (0.5, 0.5, 0) to Γ. Both edges of the gap belong to the majority spin. The least direct gap within one spin lies at the zone-boundary point k = (0.5, 0.5, −0.5). Here k is in the reciprocal axes of the conventional cell."]}, "run_times": {"relaxation_and_ground_state": ["The learned potential PET-MAD, first guess at the structure, which DFT may not use (20 atoms): 10 s on 4 vCPUs (Intel Xeon).", "r²SCAN+U+rVV10 single point, 10 runs (spin-polarised): from 9 s (20 atoms, 18 k-points, light settings) to 34 s (40 atoms, 8 k-points, light settings) on 16 vCPUs, summing to 2.9 min.", "r²SCAN+U+rVV10 single point, 3 runs (20 atoms, light settings): from 22 s (18 k-points) to 37 s (8 k-points, spin-polarised) on 4 vCPUs (Intel Xeon), summing to 94 s.", "r²SCAN+U+rVV10 search for the lowest filling of the orbitals, 2 runs (20 atoms, 4 k-points, spin-polarised, light settings): 56 s to 8.0 min each on 4 vCPUs (Intel Xeon).", "r²SCAN+U+rVV10 relaxation, 5 runs (spin-polarised): from 35 s (20 atoms, 18 k-points, 6 steps) to 3.3 min (40 atoms, 36 k-points, 2 steps) on 16 vCPUs, summing to 7.3 min.", "r²SCAN+U+rVV10 single point with band energies, 2 runs (20 atoms, 72 k-points, spin-polarised): 33 s (bands at 37 k-points) and 51 s (bands at 55 k-points) on 16 vCPUs.", "Together these used 3.8 vCPU-hours."]}}